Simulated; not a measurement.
{"formula": "SrPdPuSe3", "space_group": "Cmcm", "property": "band gap", "method": {"name": "HSE06, without phonons or spin–orbit coupling", "program": "dft", "known_error": "In our tests HSE06 left no gap in two magnets that are measured to have one of about 1 eV or more."}, "notes": ["The calculation keeps the crystal's symmetry, so it could miss a gap that needs orbitals or charges to order, or atoms to pair.", "Spin–orbit coupling, which is left out, can open a gap in a partly filled 4d or 5d shell.", "The remaining notes are on the crystal's structure and ground state.", "A partly filled 5f shell has several states in r²SCAN, and a calculation can end in one that is up to 0.1 eV per atom above the lowest, with another gap and another ranking of the magnetic orders. In our tests, r²SCAN's volumes for metals with moments on plutonium ran from 6% too small to 10% too large.", "The ground state's moments on plutonium are the spins alone, without the orbital moments that spin–orbit coupling brings. The real moments on plutonium, and their order, may be quite different, and in many such metals they vanish.", "DFT can miss strong correlation in the 5f bands of plutonium, so the real states at the Fermi level may be quite different.", "r²SCAN can give a metal moments that are too large, or that the real one lacks, and can choose the wrong order."], "caution": "The crystal's structure or ground state is in some doubt; see the notes after the results.", "structure": {"cell": {"a": 4.156, "b": 13.733, "c": 10.479}, "sites": [["Sr", "4c", 0, 0.2471, 0.25], ["Pd", "4c", 0, 0.5265, 0.25], ["Pu", "4a", 0, 0, 0], ["Se", "4c", 0, 0.915, 0.25], ["Se", "8f", 0, 0.3595, 0.5586]], "relaxed_in": "r²SCAN", "starting_structure": "a calculated one from the Alexandria database"}, "values": {"band_gap_eV": 0.0}, "ground_state": {"method": "r²SCAN", "program": "dft", "energy_above_hull_meV_per_atom": 40, "band_gap_eV": 0.0, "band_gap_with_spin_orbit_eV": 0.0, "magnetic_order": "ferrimagnetic", "kind_of_order_is_decided_in_this_method": false}, "notes_on_the_results": {"notes": ["The valence and conduction bands overlap, by at least 0.64 eV.", "It isn't counted as a half-metal in HSE06: the minority spin has a gap of 2.35 eV, but the Fermi level lies at or beyond its lower edge.", "The remaining notes are on the crystal's structure and ground state.", "The magnetic order is undecided, since the states that were compared may fill their orbitals differently."]}, "run_times": {"this_property": ["HSE06 single point with band energies (12 atoms, 81 k-points, bands at 11 k-points, spin-polarised): 24 min on 16 vCPUs (AMD EPYC).", "PBEsol+U single point, 3 runs (12 atoms, 12 k-points, spin-polarised): 12 to 43 s each on 4 vCPUs, summing to 78 s.", "PBEsol+U search for the lowest filling of the orbitals (12 atoms, 12 k-points, spin-polarised, light settings): 3.2 min on 4 vCPUs (AMD EPYC).", "HSE06 single point with band energies, with its SCF unconverged, 2 runs (12 atoms, 81 k-points, bands at 11 k-points, spin-polarised): 3.9 to 7.4 min each on 32 vCPUs (Intel Xeon).", "Together these used 13 vCPU-hours."]}}